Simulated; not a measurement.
{"material": "amorphous Zr₀.₉Er₀.₁O₁.₆₇N₀.₁₉ on GaN", "family": "amorphous insulators on GaN and silicon carbide", "design": {"channel": "GaN", "host": "Zr", "guest": "Er", "share": 0.1, "nitrogen": 0.1}, "what": "one cell of amorphous Zr₀.₉Er₀.₁O₁.₆₇N₀.₁₉", "formula": "Er4Zr31N6O59", "method": "Quenched from the melt with the learned potential PET-MAD, which also gave the vibrations, and relaxed with its cell in r²SCAN (our DFT code). The gap with vibrations is from one snapshot, so its difference from the gap at rest is noisy. A gap is at Γ. It passes over one filled level for every 20 anions, and up to as many empty ones that are spread over fewer than ten atoms. The optical permittivity is from r²SCAN in VASP.", "check_against_measurements": {"summary": "Barriers for holes were compared with 18 photoemission values from three groups, mostly of simple oxides on GaN. A change of insulator within one group's values was 0.63 eV off, against 1.03 eV for predicting no change, but among the metal oxides alone it was hardly better than predicting no change. Barriers for electrons failed the same check (1.6 eV off, no better than no change), and oxynitrides, the interface's own dipole and the other properties are unchecked.", "properties": {"barrier for holes": {"bar": "missed, with an error in a change of 0.63 eV, where 0.5 was allowed and predicting no change gives 1.03", "least_change_taken_as_resolved": "0.65 eV"}}, "failed": {"barrier for electrons": "an error in a change of 1.63 eV, against a bar of 0.50 and 1.60 for predicting no change"}}, "known_limit": "Against 12 measured cases on GaN and SiC, ten of this method's conduction edges were within about 0.8 eV, as often high as low. MgO's was about 3 eV too low, and that of an oxide of Al and Ti 1.5 eV too high. So a change in the barrier for electrons between insulators was no better than predicting none. Where our DFT code holds a lanthanide's 4f shell in the core, it uses pslibrary's PAW files with an added f projector. That projector was set by agreement with VASP, so a repeat in VASP isn't wholly independent.", "caveats": ["The learned potential treated Er as Y. DFT has Er with its 4f shell in the core, so the edges leave out any 4f levels.", "By our own rule, a cell is partly crystallised if its cations' strongest Bragg peak is over half a perfect crystal's. Glassy ones have 0.15 to 0.4 of it, and some lie between.", "The hybrid's gaps of these glasses can miss those of real films by about 2 eV either way. Silica's is 9.9 eV against a measured 8.9 (Afanas'ev and Stesmans, 2000), and MgO's barriers on GaN are 2.3 eV for holes and 0.1 for electrons, against a measured 1.2 and 2.8 (Supardan and colleagues, 2019)."], "quench_ps": 13.8, "partly_crystallised": false, "density_g_cm3": 5.367, "optical_permittivity_zz": 4.418, "gap_ev": {"r2scan": 3.647, "hse06": 4.521, "dielectric_dependent_pbe0": 5.08, "dielectric_dependent_pbe0_with_vibrations": 4.895}, "cations": {"Er": {"anions_around": 6.25, "median_bond_angstrom": 2.247}, "Zr": {"anions_around": 6.194, "median_bond_angstrom": 2.125}}, "largest_force_left_ev_angstrom": 0.063, "structure_from_learned_potential": {"lattice_angstrom": [[11.172, 0.0, 0.0], [0.0, 11.172, 0.0], [0.0, 0.0, 11.172]], "sites_fractional": [["O", 0.1507, 0.2887, 0.2793], ["Zr", 0.2326, 0.8285, 0.351], ["Zr", 0.3912, 0.5008, 0.0025], ["O", 0.0744, 0.4568, 0.0986], ["Zr", 0.1961, 0.151, 0.6561], ["N", 0.6719, 0.1201, 0.8977], ["O", 0.7062, 0.9312, 0.4102], ["Zr", 0.3477, 0.3388, 0.2321], ["O", 0.4477, 0.0943, 0.0643], ["Zr", 0.6146, 0.2265, 0.7417], ["Zr", 0.8758, 0.9681, 0.3452], ["O", 0.6918, 0.3299, 0.1511], ["O", 0.4779, 0.0293, 0.4287], ["O", 0.7011, 0.68, 0.2713], ["O", 0.8829, 0.8799, 0.186], ["Zr", 0.2855, 0.0984, 0.9668], ["O", 0.6463, 0.1074, 0.1953], ["O", 0.4924, 0.5096, 0.2749], ["Zr", 0.4675, 0.2006, 0.4984], ["O", 0.8907, 0.7808, 0.3954], ["O", 0.4874, 0.2319, 0.312], ["Zr", 0.4834, 0.0293, 0.24], ["O", 0.2863, 0.1959, 0.4786], ["O", 0.3728, 0.5636, 0.5907], ["O", 0.4576, 0.3426, 0.0891], ["N", 0.4028, 0.7842, 0.4484], ["O", 0.8867, 0.9887, 0.5374], ["O", 0.3003, 0.6688, 0.0218], ["O", 0.1413, 0.7746, 0.4963], ["Zr", 0.6931, 0.2505, 0.3204], ["Zr", 0.1608, 0.6227, 0.1538], ["Zr", 0.4135, 0.9239, 0.5716], ["O", 0.1472, 0.8104, 0.1907], ["O", 0.5476, 0.8503, 0.9567], ["O", 0.7612, 0.1329, 0.671], ["O", 0.6853, 0.395, 0.6995], ["Zr", 0.5984, 0.7867, 0.3847], ["O", 0.9885, 0.5555, 0.8187], ["Zr", 0.837, 0.6893, 0.7433], ["O", 0.8325, 0.1525, 0.3793], ["O", 0.7846, 0.5955, 0.8974], ["O", 0.0213, 0.6065, 0.307], ["O", 0.5798, 0.542, 0.0304], ["Zr", 0.6289, 0.5129, 0.8514], ["Er", 0.3294, 0.4258, 0.7222], ["O", 0.2913, 0.0022, 0.282], ["O", 0.584, 0.8317, 0.5766], ["Zr", 0.3944, 0.58, 0.4081], ["Zr", 0.7104, 0.9643, 0.6082], ["O", 0.6355, 0.2794, 0.4967], ["Zr", 0.0524, 0.9235, 0.5867], ["Zr", 0.7124, 0.4788, 0.5353], ["O", 0.7299, 0.4325, 0.3563], ["Zr", 0.9993, 0.6611, 0.4877], ["O", 0.3185, 0.4165, 0.4028], ["N", 0.0393, 0.0736, 0.7031], ["Zr", 0.7056, 0.941, 0.9158], ["Zr", 0.8845, 0.6974, 0.2234], ["O", 0.9286, 0.3578, 0.5133], ["N", 0.4577, 0.5926, 0.8269], ["O", 0.3966, 0.8217, 0.7307], ["O", 0.254, 0.226, 0.0993], ["Zr", 0.3905, 0.7906, 0.9147], ["Zr", 0.9366, 0.5084, 0.9927], ["O", 0.1047, 0.5309, 0.5574], ["O", 0.5226, 0.8614, 0.2397], ["Er", 0.9225, 0.1454, 0.8661], ["O", 0.881, 0.968, 0.9571], ["Zr", 0.5896, 0.2188, 0.0415], ["Zr", 0.4942, 0.6766, 0.6585], ["O", 0.0714, 0.1707, 0.4886], ["Er", 0.0388, 0.9303, 0.0702], ["Zr", 0.9085, 0.1881, 0.5719], ["Zr", 0.9903, 0.4448, 0.6773], ["O", 0.664, 0.6249, 0.7013], ["N", 0.8632, 0.5731, 0.5938], ["O", 0.0949, 0.116, 0.9752], ["O", 0.572, 0.3369, 0.8885], ["Zr", 0.6541, 0.5112, 0.1939], ["O", 0.2676, 0.9199, 0.964], ["O", 0.4527, 0.2894, 0.6606], ["Zr", 0.0761, 0.2628, 0.1027], ["O", 0.2851, 0.4099, 0.9024], ["N", 0.752, 0.866, 0.7556], ["O", 0.2864, 0.4842, 0.1549], ["O", 0.922, 0.2894, 0.733], ["Er", 0.1358, 0.3673, 0.4566], ["O", 0.9368, 0.3115, 0.9883], ["O", 0.0658, 0.9563, 0.3894], ["O", 0.2604, 0.653, 0.3086], ["O", 0.5805, 0.606, 0.4834], ["O", 0.0307, 0.0993, 0.2005], ["O", 0.5398, 0.0692, 0.6388], ["O", 0.1604, 0.3338, 0.6606], ["Zr", 0.156, 0.1091, 0.3389], ["O", 0.0003, 0.6808, 0.0637], ["O", 0.8267, 0.5434, 0.1327], ["O", 0.9779, 0.7765, 0.6564], ["O", 0.2381, 0.9805, 0.5771], ["O", 0.3053, 0.1404, 0.7994]]}, "structure_after_r2scan": {"lattice_angstrom": [[11.311, 0.207, -0.151], [0.207, 11.095, -0.116], [-0.151, -0.116, 11.162]], "sites_fractional": [["O", 0.1607, 0.2875, 0.2806], ["Zr", 0.2229, 0.8297, 0.3574], ["Zr", 0.4018, 0.5072, 0.0118], ["O", 0.0815, 0.4551, 0.0932], ["Zr", 0.189, 0.1542, 0.6547], ["N", 0.6616, 0.1128, 0.9015], ["O", 0.699, 0.9215, 0.4097], ["Zr", 0.3441, 0.322, 0.2175], ["O", 0.4383, 0.1059, 0.0721], ["Zr", 0.6151, 0.2241, 0.7474], ["Zr", 0.8581, 0.963, 0.3457], ["O", 0.6963, 0.3225, 0.1533], ["O", 0.4715, 0.0299, 0.4308], ["O", 0.7204, 0.6812, 0.2759], ["O", 0.8813, 0.8852, 0.1809], ["Zr", 0.2823, 0.0963, 0.961], ["O", 0.6423, 0.0983, 0.1976], ["O", 0.5096, 0.5985, 0.2682], ["Zr", 0.4666, 0.2046, 0.4989], ["O", 0.8963, 0.7852, 0.3893], ["O", 0.4845, 0.2233, 0.3104], ["Zr", 0.4774, 0.0277, 0.2425], ["O", 0.2844, 0.1945, 0.4882], ["O", 0.3695, 0.5615, 0.5876], ["O", 0.4701, 0.3526, 0.1042], ["N", 0.3941, 0.7841, 0.45], ["O", 0.8786, 0.9859, 0.5387], ["O", 0.3043, 0.6713, 0.0262], ["O", 0.1348, 0.769, 0.4966], ["Zr", 0.6863, 0.2458, 0.3206], ["Zr", 0.1656, 0.6235, 0.1494], ["Zr", 0.4113, 0.9265, 0.5713], ["O", 0.1405, 0.8114, 0.1911], ["O", 0.5574, 0.8467, 0.9576], ["O", 0.7694, 0.1316, 0.6852], ["O", 0.6907, 0.3883, 0.7119], ["Zr", 0.5911, 0.7705, 0.3776], ["O", 0.9841, 0.5469, 0.8093], ["Zr", 0.8365, 0.6853, 0.7417], ["O", 0.83, 0.1502, 0.3803], ["O", 0.7866, 0.5974, 0.898], ["O", 0.0203, 0.6055, 0.3013], ["O", 0.587, 0.5428, 0.032], ["Zr", 0.6322, 0.5129, 0.855], ["Er", 0.3388, 0.4325, 0.7299], ["O", 0.2818, 0.0071, 0.285], ["O", 0.5808, 0.8286, 0.571], ["Zr", 0.3968, 0.5838, 0.4005], ["Zr", 0.7046, 0.9617, 0.6076], ["O", 0.6329, 0.2692, 0.4991], ["Zr", 0.0469, 0.9168, 0.5878], ["Zr", 0.714, 0.4687, 0.5455], ["O", 0.7028, 0.4301, 0.3585], ["Zr", 0.9915, 0.6602, 0.4842], ["O", 0.3541, 0.4041, 0.3934], ["N", 0.0416, 0.0666, 0.6996], ["Zr", 0.7106, 0.9365, 0.9178], ["Zr", 0.8914, 0.6984, 0.215], ["O", 0.8686, 0.357, 0.5328], ["N", 0.4601, 0.5965, 0.8283], ["O", 0.4034, 0.8258, 0.7312], ["O", 0.2461, 0.2418, 0.0773], ["Zr", 0.4029, 0.7863, 0.9144], ["Zr", 0.9386, 0.5071, 0.9872], ["O", 0.0892, 0.5156, 0.5372], ["O", 0.5172, 0.8587, 0.2391], ["Er", 0.9287, 0.1407, 0.8597], ["O", 0.8859, 0.9721, 0.9528], ["Zr", 0.5899, 0.2149, 0.0456], ["Zr", 0.4933, 0.6746, 0.6542], ["O", 0.0654, 0.2035, 0.4928], ["Er", 0.0331, 0.9413, 0.0778], ["Zr", 0.901, 0.1813, 0.5714], ["Zr", 0.9887, 0.4384, 0.6639], ["O", 0.6625, 0.6177, 0.7025], ["N", 0.8585, 0.579, 0.5875], ["O", 0.0937, 0.1093, 0.9735], ["O", 0.5713, 0.3374, 0.8946], ["Zr", 0.6631, 0.5177, 0.1977], ["O", 0.2826, 0.919, 0.9625], ["O", 0.4559, 0.294, 0.6633], ["Zr", 0.0725, 0.264, 0.1012], ["O", 0.3009, 0.417, 0.9081], ["N", 0.7491, 0.8636, 0.7541], ["O", 0.2981, 0.4863, 0.1657], ["O", 0.9521, 0.2805, 0.7294], ["Er", 0.1816, 0.3691, 0.4593], ["O", 0.9364, 0.3109, 0.9826], ["O", 0.0552, 0.9647, 0.3943], ["O", 0.2484, 0.6507, 0.3157], ["O", 0.5737, 0.6015, 0.49], ["O", 0.0333, 0.1069, 0.1983], ["O", 0.5447, 0.0706, 0.6394], ["O", 0.1772, 0.3451, 0.6618], ["Zr", 0.1456, 0.1111, 0.3481], ["O", 0.0004, 0.6752, 0.0579], ["O", 0.8293, 0.5393, 0.1294], ["O", 0.9745, 0.7717, 0.6563], ["O", 0.233, 0.9803, 0.5668], ["O", 0.3029, 0.1348, 0.7939]]}, "run_times": ["r²SCAN and HSE06 on the channel's crystal in our DFT code (4 atoms): 11 s on 16 vCPUs (Intel Xeon).", "melt, quench and vibrations of the glass with PET-MAD, 6 runs (100 atoms): 1,784 to 2,529 s each on 4 vCPUs (AMD EPYC).", "r²SCAN relaxation of the glass in our DFT code, 6 runs (100 atoms): 247 to 504 s each on 16 vCPUs (AMD EPYC, Intel Xeon).", "levels of the glass in our DFT code, once with HSE06 and twice with dielectric-dependent PBE0, 6 runs (100 atoms): 262 to 524 s each on 16 vCPUs (AMD EPYC, Intel Xeon).", "melt and quench of the insulator on the channel with PET-MAD, 10 runs (285 atoms): 792 to 3,002 s each on 16 vCPUs (AMD EPYC, Intel Xeon).", "r²SCAN relaxation of the stack in our DFT code, 10 runs (375 atoms): 328 to 836 s each on 16 vCPUs (AMD EPYC, Intel Xeon)."]}